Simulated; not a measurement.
{"formula": "Na4Ce3ThS8", "space_group": "R-3m", "property": "relaxed structure and formation energy", "method": {"name": "r²SCAN", "program": "our DFT code", "known_error": "On compounds other than oxides and halides in our tests, it missed measured formation enthalpies by 0.06 eV per atom and volumes by 1.6% on average. Its competing phases and elements may have used any of our builds. Put on one zero, their energies agreed within 0.13 meV per atom in nine of ten, but about one magnetic run in fifty ended in another state."}, "notes": ["A learned potential took the relaxation's first steps, and DFT finished it. No distortion of lower symmetry was looked for, except any that an order of spins or orbitals brings, so the crystal may be unstable against one.", "The values with spin–orbit coupling rest on a further run, with no atom moved and the spins started along c. All the others leave it out. In our tests on ThN and ThTe, the coupling raised the formation energy by 0.01 eV per atom in our DFT code, but by 0.06 and 0.03 in VASP.", "The hull is built from a list of measured and predicted phases of these elements, in the same method. Most of those were relaxed by a learned potential and then loosely by DFT, which in a few left the potential's cell as it was.", "In our tests the cohesive energies of Th to Cm missed by up to 1 eV per atom.", "The states at the Fermi level are averaged over about 0.1 eV.", "A label such as Na1 counts that element's sites, in the structure's order.", "The formation energy is relative to bcc Na, fcc Ce, fcc Th and orthorhombic S₈.", "Our list of phases has no other structure of this formula, so none was compared.", "r²SCAN leaves the 4f electron of trivalent Ce at the Fermi level, which can make an insulator a metal. A partly filled 4f shell has several states in r²SCAN, and a calculation can end in one that is up to 0.1 eV per atom above the lowest.", "Thorium has no stable isotope, so this crystal is radioactive.", "r²SCAN can give a metal moments that are too large, or that the real one lacks, and can choose the wrong order.", "The moment on Ce is the spin alone, without the orbital moment, which opposes the spin and is usually larger."], "caution": "Some of these results are doubtful; see the notes after them.", "structure": {"cell": {"a": 8.288, "c": 19.919}, "sites": [["Na", "3a", 0, 0, 0], ["Na", "9e", 0.5, 0, 0], ["Ce", "9d", 0.5, 0, 0.5], ["Th", "3b", 0, 0, 0.5], ["S", "6c", 0, 0, 0.246], ["S", "18h", 0.1628, 0.8372, 0.5792]], "relaxed_in": "r²SCAN", "before_relaxation": {"source": "a calculated one from the Alexandria database", "space_group": "R-3m", "cell": {"a": 8.235, "c": 20.093}, "sites": [["Na", "3a", 0, 0, 0], ["Na", "9e", 0.5, 0, 0], ["Ce", "9d", 0.5, 0, 0.5], ["Th", "3b", 0, 0, 0.5], ["S", "6c", 0, 0, 0.2449], ["S", "18h", 0.1641, 0.8359, 0.5784]]}}, "values": {"formation_energy_eV_per_atom": -2.036, "energy_above_hull_meV_per_atom": 24, "cohesive_energy_eV_per_atom": 4.9, "band_gap_eV": 0.0, "states_at_fermi_level_per_eV_per_atom": 0.6, "unenhanced_sommerfeld_coefficient_mJ_per_K2_per_mol_of_atoms": 1.41, "density_g_per_cm3": 4.21, "volume_Å3_per_atom": 24.69, "magnetic_order": "ferromagnetic", "kind_of_order_is_decided_in_this_method": false, "net_moment_μB_per_formula_unit": 3.78, "formation_energy_with_spin_orbit_eV_per_atom": -2.035, "band_gap_with_spin_orbit_eV": 0.0, "dimensions_of_bonding": 3, "is_polar": false, "nearest_neighbours_Å": {"Th–S": 2.82, "Ce–S": 2.87, "Na–S": 2.94}, "neighbours": {"Na1": "6 S at 3.00 Å [NaS₆ octahedron]", "Na2": "6 S (4 at 2.94 and 2 at 2.96 Å) [NaS₆ octahedron]", "Ce": "6 S (2 at 2.87 and 4 at 2.89 Å) [CeS₆ octahedron, angles 86 to 94°]", "Th": "6 S at 2.82 Å [ThS₆ octahedron]", "S1": "3 Ce at 2.87 Å and 3 Na at 2.96 Å", "S2": "1 Th at 2.82 Å, 2 Ce at 2.89 Å and 3 Na (2 at 2.94 and 1 at 3.00 Å)"}, "lowest_mixture_of_other_formulas": [{"formula": "NaCeS2", "space_group": "R-3m", "share_of_atoms": 0.5, "formation_energy_eV_per_atom": -2.094, "structure_is_from": "the Materials Project"}, {"formula": "Na2ThS3", "space_group": "C2/m", "share_of_atoms": 0.375, "formation_energy_eV_per_atom": -1.919, "structure_is_by_analogy": true}, {"formula": "CeS", "space_group": "Fm-3m", "share_of_atoms": 0.125, "formation_energy_eV_per_atom": -2.349, "structure_is_from": "the Materials Project"}], "energy_above_that_mixture_meV_per_atom": 24}, "notes_on_the_results": {"notes": ["Through its 6 S, Na1 shares edges with 6 Na and 6 Ce, and corners with 6 Th. Through its 6 S, Na2 shares edges with 6 Na, 4 Ce and 2 Th, and corners with 6 Ce. Through its 6 S, Ce shares edges with 6 Na, 4 Ce and 2 Th, and corners with 6 Na. Through its 6 S, Th shares edges with 6 Na and 6 Ce, and corners with 6 Na.", "The magnetic order is undecided, since the lowest states are too close to rank with confidence.", "Its Fermi level lies about 0.4 eV above a gap of about 0.3 eV, with 1 electron between them for every 16 atoms."]}, "run_times": {"relaxation_and_ground_state": ["The learned potential PET-MAD, first guess at the structure, which DFT may not use (16 atoms): 10 s on 4 vCPUs (Intel Xeon).", "Our DFT code, r²SCAN single point (16 atoms, 3×3×3 k-mesh, spin-polarised): 91 s on 4 vCPUs (Intel Xeon).", "Our DFT code, r²SCAN single point, 9 runs (spin-polarised): from 35 s (16 atoms, 5×5×5 k-mesh, light settings) to 5.2 min (32 atoms, 256 k-points) on 16 vCPUs (Intel Xeon), summing to 25 min.", "Our DFT code, r²SCAN relaxation (16 atoms, 5×5×5 k-mesh, spin-polarised, 6 steps): 2.6 min on 16 vCPUs (Intel Xeon).", "Our DFT code, r²SCAN single point (16 atoms, 5×5×5 k-mesh, light settings): 21 s on 4 vCPUs (Intel Xeon).", "Our DFT code, r²SCAN single point with band energies, 2 runs (16 atoms, 8×8×8 k-mesh, spin-polarised): 2.4 min (bands at 65 k-points) and 3.7 min (bands at 18 k-points) on 16 vCPUs (Intel Xeon).", "Our DFT code, r²SCAN single point with density of states (16 atoms, 4×4×4 k-mesh, 8×8×8 k-mesh for the density of states, spin-polarised): 59 s on 16 vCPUs (Intel Xeon).", "Our DFT code, r²SCAN+SOC single point with density of states (16 atoms, 4×4×4 k-mesh, 8×8×8 k-mesh for the density of states): 5.2 min on 16 vCPUs (Intel Xeon).", "Together these used 11 vCPU-hours."]}}